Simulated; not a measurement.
{"formula": "Zr2Fe3Ru", "space_group": "P6_3/mmc", "property": "Mössbauer parameters", "of": {"nucleus": "99Ru"}, "method": {"name": "r²SCAN", "program": "dft", "known_error": "In our tests its isomer shifts missed 11 measured ones by 0.06 mm/s on average, of a range of 1.9."}, "notes": ["The parameters are for atoms at rest. Velocities are for the γ ray of 89.4 keV. The coupling is eQVzz, for the excited level's tabulated quadrupole moment Q of +231 mb (Stone, IAEA, INDC(NDS)-0833, 2021).", "The hyperfine field rests on the calculated magnetic order, leaves out its orbital and dipolar parts, which can be as large, and isn't given as a value. In our tests on two oxides, with parallel spins, it was 0.9 and 2.9 times the measured one.", "The isomer shift is against Ru metal, from the density at the nucleus by a straight line that is fitted to the measured shifts of 11 sites. Four of those are complex ions, which we calculated in salts of our own choice. We haven't compared this nucleus's calculated couplings with measured ones.", "The gradients are those of the magnetic state, whose order, uneven filling of the orbitals or slight distortion can give a site a gradient or an asymmetry that the structure's symmetry forbids.", "The remaining notes are on the crystal's structure and ground state.", "r²SCAN puts the magnetic metals Cr, Fe and Co too low in energy beside many of their compounds, so one that has been made can seem unstable, most of all where that element is among its competing phases.", "r²SCAN can give a metal moments that are too large, or that the real one lacks, and can choose the wrong order."], "structure": {"cell": {"a": 5.028, "c": 8.423}, "sites": [["Zr", "4f", "1/3", "2/3", 0.0617], ["Fe", "6h", 0.8302, 0.6604, 0.25], ["Ru", "2a", 0, 0, 0]], "relaxed_in": "r²SCAN", "starting_structure": "a calculated one from the Alexandria database"}, "values": {"sites": {"Ru": {"isomer_shift_mm_per_s": 0.14, "quadrupole_coupling_mm_per_s": -0.44, "Vzz_1e21_V_per_m2": -5.71, "asymmetry": 0, "Vzz_axis": "along c", "contact_hyperfine_field_T": null}}}, "ground_state": {"method": "r²SCAN", "program": "dft", "energy_above_hull_meV_per_atom": 80, "magnetic_order": "ferrimagnetic"}, "notes_on_the_results": {"notes": ["At Ru the calculation gives a contact hyperfine field of −41.3 T, counted as positive along the crystal's net spin moment.", "By Löwdin's projections, Ru's d orbitals hold 7.46 electrons, and dxy + dx²−y² − (dxz + dyz)/2 − dz² is +0.03, with z along the axis of Vzz. These counts move charge from anions to cations, so they compare only between sites with like neighbours, and to about 0.03 electron. A positive imbalance makes Vzz more positive, but uneven p orbitals, which aren't counted, often outweigh it."]}, "run_times": {"this_property": ["r²SCAN single point with electric field gradients, 2 runs (12 atoms, spin-polarised): 36 s (600 k-points) and 57 s (1,352 k-points) on 16 vCPUs (Intel Xeon).", "r²SCAN single point (12 atoms, 600 k-points, spin-polarised): 15 s on 16 vCPUs (AMD EPYC).", "Together these used 29 vCPU-minutes."]}}